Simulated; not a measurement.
{"formula": "Sc3MgCu2", "space_group": "P4/mmm", "property": "orbital make-up of the electronic states", "method": {"name": "r²SCAN, with Löwdin's projections of the states", "program": "our DFT code", "known_error": "In our tests on 61 crystals, our DFT code and VASP agreed within 0.05 eV on a centre and 1 point on a share nine times in ten, but another choice of orbitals often changes a share by 10 to 60% of itself, and typically moves a centre by 0.1 eV, or by 0.3 for an early metal's d and 0.7 for a metal's p."}, "notes": ["Our DFT code projects the states on free atoms' orbitals, made orthogonal by Löwdin's method, and our own script averages over energy, so counts and shares are approximate.", "A shell's centre is the mean energy of the middle 80% of its filled states, over all its element's atoms, and its marks are the means around their 10% and 90% points. Its count includes its share of the bonds, so a formally empty shell has one too.", "Energies are from the Fermi level, and states are counted down to −12 eV, or −17 for Sc 3d. A shell may have gaps between its marks, so its centre is a mean and needn't be a level. Weight in a distant band can pull a mark far out, and the centre too.", "Densities of states are of both spins, and are converged to about 5%, except beside narrow peaks and in dips. Those at the Fermi level are averaged over about 0.1 eV, so beside a steep edge they take in its tail.", "The rest of the states lies in shells that aren't named, such as most elements' outer s, or in no orbital, as between the atoms. Most metals' empty p shells aren't projected on, so their neighbours' counts and shares take in part of that weight.", "The d shell of Sc is wide enough to take in part of the neighbours' states, so its weight in the filled states and at the Fermi level can be too high."], "structure": {"cell": {"a": 3.247, "c": 10.912}, "sites": [["Sc", "1a", 0, 0, 0], ["Sc", "2g", 0, 0, 0.2916], ["Mg", "1d", 0.5, 0.5, 0.5], ["Cu", "2h", 0.5, 0.5, 0.1513]], "relaxed_in": "r²SCAN", "starting_structure": "a calculated one from the Alexandria database"}, "values": {"filled_shells": {"Sc 3d": {"electrons_per_atom": 2.0, "centre_eV": -1.65, "lower_mark_eV": -3.9, "upper_mark_eV": -0.2}, "Cu 3d": {"electrons_per_atom": 9.7, "centre_eV": -3.42, "lower_mark_eV": -3.9, "upper_mark_eV": -2.9}}, "states_at_the_fermi_level_per_eV_per_atom": 0.61, "mean_states_per_eV_per_atom_in_ranges_from_the_fermi_level": {"−1.5 to 0 eV": 0.65, "−0.3 to 0 eV": 0.61, "0 to 0.3 eV": 0.63, "0 to 1.5 eV": 1.05}, "shares_at_the_fermi_level_percent": {"Sc 3d": 69, "Cu 3d": 6, "the rest": 24}, "states_at_the_fermi_level_per_eV_per_atom_of_its_element": {"Sc 3d": 0.85, "Cu 3d": 0.11}}, "ground_state": {"method": "r²SCAN", "program": "our DFT code", "energy_above_hull_meV_per_atom": 3, "magnetic_order": "none"}, "notes_on_the_results": {"notes": ["Within 1.5 eV of the Fermi level the density of states, per eV and atom and averaged over about 0.1 eV, is highest (1.61) at +0.55 eV. It stays above half of that from +0.28 to +0.78 eV. Within 1.5 eV of the Fermi level it is lowest (0.42) at the lower end of that range."]}, "run_times": {"this_property": ["Our DFT code, r²SCAN single point with density of states (6 atoms, 484 k-points, 2,400-point k-mesh for the density of states): 29 s on 4 vCPUs (AMD EPYC)."]}}